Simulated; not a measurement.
{"formula": "La3Rh4Sn2", "space_group": "C2/m", "property": "plasma frequency and Fermi velocity", "method": {"name": "r²SCAN", "program": "The DFT code and BoltzTraP2 26.3.1", "known_error": "In our tests on 28 metals, its plasma frequencies missed the measured ones by 13% in the median and were mostly too high, most of all in the magnets Fe and FeSn, at 1.7 and 2.6 times the measured."}, "notes": ["BoltzTraP2 interpolated the bands from 2101 irreducible k-points. The sums over the Fermi surface are at 300 K, without spin–orbit coupling. The plasma frequency is Drude's, unscreened. All electrons are taken to have one mean free path λ, which isn't calculated. Correlations that make electrons heavier are left out."], "structure": {"cell": {"a": 10.331, "b": 4.491, "c": 8.896, "beta": 95.62}, "sites": [["La", "2a", 0, 0, 0], ["La", "4i", 0.3754, 0, 0.6161], ["Rh", "4i", 0.0895, 0, 0.6331], ["Rh", "4i", 0.2784, 0, 0.9117], ["Sn", "4i", 0.3203, 0, 0.2151]], "relaxed_in": "r²SCAN", "starting_structure": "a calculated one from the Alexandria database"}, "values": {"plasma_frequency_eV": 3.13, "rms_fermi_velocity_1e5_m_per_s": 4.13, "resistivity_times_mean_free_path_1e-16_ohm_m2": 22.4, "lowest_plasma_frequency_eV": 2.11, "highest_plasma_frequency_eV": 4.27, "resistivity_times_mean_free_path_along_best_axis_1e-16_ohm_m2": 13.2, "resistivity_times_mean_free_path_along_worst_axis_1e-16_ohm_m2": 44.6}, "ground_state": {"method": "r²SCAN", "program": "dft", "energy_above_hull_meV_per_atom": 53, "magnetic_order": "none"}, "notes_on_the_results": {"notes": ["The plasma frequency is 4.27 eV along b, 2.60 at 11° from c and 2.11 at 11° from the normal to the bc plane, with a root mean square of 3.13. On their own k-mesh, these sums have 0.50 states per eV and atom at the Fermi level.", "The resistivity times λ is 13.2 × 10⁻¹⁶ Ω m² along b, 28.2 at 14° from c and 44.6 at 14° from the normal to the bc plane, with a harmonic mean of 22.4."]}, "run_times": {"this_property": ["r²SCAN single point with band energies, 8 runs (9 atoms, 240 k-points): from 11 s (bands at 124 k-points) to 36 s (bands at 1,050 k-points) on 16 vCPUs (AMD EPYC), summing to 3.3 min.", "BoltzTraP2, band interpolation and Boltzmann transport, 4 runs (9 atoms, 6 bands): from 2 s (124 irreducible k-points) to 18 s (2,101 irreducible k-points) on 4 vCPUs (AMD EPYC), summing to 26 s.", "Together these used 54 vCPU-minutes."]}}